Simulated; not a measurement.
{"formula": "CaWO4", "space_group": "I4_1/a", "property": "point defect", "of": {"defect": "Nb on W's site"}, "method": {"name": "r²SCAN supercell at one k-point, searched from several starting structures in PBEsol, relaxed in VASP, given its energies by single points in our DFT code, corrected for its size, and set against HSE06's band edges", "program": "VASP 6.6.1 for the supercells' structures, with our DFT code for their energies, our DFT code for the band edges and the permittivity, and pydefect 0.10.1 for the correction", "known_error": "Twenty-four acceptors' levels were 0.26 eV from measured ones on average, and mostly too deep, and localised holes were up to 0.8 eV too deep; formation energies were 0.5 eV off for Schottky and Frenkel pairs, nearly all in halides, and a like calculation of neutral oxygen vacancies was 0.8 eV off. All those tests but the oxygen vacancies' had VASP's energies for the supercells, and not our DFT code's. The cells weren't relaxed again in our DFT code, which would usually change the energies only slightly. A capture's relaxation and emission peak are more sensitive to that."}, "notes": ["Charges from +3 to −1 were calculated, in a supercell of 60 atoms whose images lie 10.0 Å apart. There, at one mean-value k-point, away from Γ, VASP relaxed 15 defect structures with PBEsol, and then, with r²SCAN, the best at each charge that the defect held. A relaxation stops, often at its first step in the second functional, once it is predicted to gain under 4 meV more in the first or 8 meV in the second, and that gain is counted. One that runs out of steps may have up to 50 meV left. The size correction (after Kumagai and Oba) uses a static permittivity of 9.3 to 10.9 by axis.", "Where Nb has a partly filled d or f shell, its levels are less sure, since r²SCAN misplaces such a shell.", "The remaining notes are on the crystal's structure and ground state.", "In a wide-gap oxide of Ti, V, Nb, Ta, Mo or W, the gap in r²SCAN is typically 0 to 15% below the measured edge of absorption, by our tests."], "caution": "Some of these results are doubtful; see the notes after them.", "values": {"host_band_gap_eV": 5.69, "stable_charges": [1, 0, -1], "further_charges_may_be_stable": true, "transition_levels": [{"charges": "+1/0", "above_valence_band_eV": null, "below_conduction_band_eV": null}, {"charges": "0/-1", "above_valence_band_eV": 1.47, "below_conduction_band_eV": 4.21, "kind": "hole localised at the defect"}], "formation_energy_with_fermi_level_at_valence_band_top_eV": {"+1": null, "0": 1.68, "-1": 3.15}, "formation_energy_with_fermi_level_in_mid_gap_eV": 0.31, "growth_for_these_energies": {"favours_the_defect": "most", "chemical_potentials_from_elements_at_0_K_eV": {"Nb": -7.8, "W": -6.9}, "in_equilibrium_with": ["O₂ gas at 1000 K and 1 bar", "solid Ca₂Nb₂O₇ from the Materials Project"]}, "unpaired_electrons": {"+1": null, "0": 1, "-1": 0}, "capture_of_a_carrier": {"charge_before": 0, "captures": "electron", "zero_phonon_line_eV": 4.21, "relaxation_energy_eV": 1.25, "mean_phonon_energy_meV": 55, "huang_rhys_factor": 22.6, "classical_barrier_to_nonradiative_capture_eV": 1.77, "emission_peak_if_radiative_eV": 2.97, "emission_width_at_300_K_eV": 0.7}}, "structure": {"origin_choice": 2, "cell": {"a": 5.243, "c": 11.342}, "sites": [["Ca", "4a", 0, 0.25, 0.125], ["W", "4b", 0, 0.25, 0.625], ["O", "16f", 0.1533, 0.0086, 0.711]], "relaxed_in": "r²SCAN", "starting_structure": "a measured one from the Crystallography Open Database"}, "ground_state": {"method": "r²SCAN", "program": "our DFT code", "energy_above_hull_meV_per_atom": 0, "magnetic_order": "none"}, "notes_on_the_results": {"notes": ["Aligned by the mean electrostatic potential, HSE06's valence-band top lies 0.70 eV below r²SCAN's, and its conduction-band bottom 0.45 eV above r²SCAN's, whose gap is 4.53 eV with the supercell's settings. These values leave out spin–orbit coupling, which narrows the ground state's gap by 0.04 eV. Unless it is said below, a deep level stays put while those edges move, so its depth changes by that edge's shift.", "The formation energies and levels are from single points in our DFT code with r²SCAN, at the same k-point, on the structures that VASP relaxed: the perfect cell's and the defect's at charges of +3, +2, +1, 0 and −1, and also as the trapped hole distorts it. The elements' energies are our DFT code's too, as the chemical potentials are. The structures, the spins, the orbitals that decide which states count and the relaxation that follows a capture are VASP's. So are r²SCAN's own gap and band edges above, and the energy by which the perfect crystal traps a carrier, which therefore compares only roughly with the energies here.", "The level (+1/0) isn't settled, since if the localised hole comes out too deep, it comes out too near the valence band. At the level (0/−1) the hole is localised on a single O (one with 2 Ca, 1 Nb and 1 W neighbours). Its energy is taken from the orbital that it empties, in the distorted cell with that orbital filled, since r²SCAN would spread it out, and moves with the valence-band top from r²SCAN to HSE06.", "At a charge of −1, it has 4 O at 1.88 Å, where W had 4 O at 1.79 Å. At a charge of +1, it has 5 O at 1.83 to 2.20 Å, where W had 4 O at 1.79 Å, and lies 0.5 Å off the site, and one O atom has moved 1.0 Å off its site. At a charge of +2, with one unpaired electron and 65% of the atoms' spin on two O, it has 5 O at 1.81 to 2.16 Å, where W had 4 O at 1.79 Å, and lies 0.6 Å off the site, and one O atom has moved 1.3 Å off its site. At a charge of 0 the defect has the localised hole. 70% of its orbital is on one O, with 8% on another O nearby. The first O's bond to Nb, of 1.88 Å, lengthens by 0.13 Å, its 2 bonds to Ca, of 2.38 Å, lengthen by between 0.06 and 0.09 Å, and its bond to W, of 2.67 Å, lengthens by 0.24 Å. The O moves 0.20 Å relative to those neighbours.", "At a charge of 0 the defect can capture an electron from the conduction-band bottom, which frees 4.21 eV. The atoms then move, by 3.2 amu^½ Å in mass-weighted distance, and give 1.25 eV to phonons, so the emission peaks at 2.97 eV. Of that relaxation, 0.43 eV is the correction for the cell's size, mostly for the ions' polarisation beyond it. The motion and its forces are only those within the cell. By the forces that set off that motion, the phonons' mean energy is 55 meV, and so the Huang–Rhys factor is 23. That makes the band 0.62 eV wide at half its height in the cold, and 0.70 eV at 300 K. The two states' parabolas cross 1.8 eV up, which is the classical barrier to capture without light. Any error in HSE06's gap passes into these energies. Stiff modes rule the phonons' mean energy, so the Huang–Rhys factor is a lower bound. The electron is taken from its band's edge, though by this method it first traps itself in this crystal, by 0.82 eV, which would lower the zero-phonon line by as much. In our tests in GaN, this method's emission peaks were 0.15 to 0.9 eV too low.", "At a charge of +2 the last hole lies on the host, is repelled by the defect, and is bound by less than the valence-band top moves from r²SCAN to HSE06, so that charge isn't counted. By this method a hole also traps itself in the perfect crystal, by 0.45 eV, so no more than the rest of its depth binds it to the defect. Whether a charge more positive than +1 is stable isn't known, since that turns on an energy that this method can't give.", "O₂ is taken as no richer than at 1000 K and 1 bar, and all else is at 0 K. With the Fermi level less than 2.53 eV below the conduction-band bottom its energy is below zero, so it would form until it had pushed the Fermi level back.", "The charge 0 is stable by only 0.26 eV, which is within this method's error, so it may not be stable at all. This Nb has no valence electron left to give once the defect's charge is −1, so at +1 the further holes are on the host's atoms, some of which may have formed a new bond. Only the nearest neighbours are listed, so longer bonds may be left out. In such a compound of W, HSE06's gap may be too wide as well as too narrow, and the levels' depths err with it. The edges' error also passes into the formation energies of charged states, and of those with a shallow or localised carrier.", "With two or more holes, this defect may have a lower structure than the search found, since two O atoms can then bond, and not every pair was tried. So the values that this is likeliest to change aren't given, and the others are for the structures that were found.", "The remaining notes are on the crystal's structure and ground state.", "An estimate puts this formula's other structure higher. It rests on a stored DFT result in our DFT code's r²SCAN+rVV10, shifted by a fit to the scale of our DFT code's r²SCAN. Only the shift depends on a structure that a learned potential relaxed."]}, "run_times": {"this_property": ["Our DFT code, r²SCAN single point, 8 runs: from 6 s (12 atoms, 75 k-points) to 38 s (60 atoms, 1 k-point, spin-polarised) on 4 vCPUs, summing to 2.4 min.", "Our DFT code, HSE06 single point with band energies (12 atoms, 32 k-points, bands at 1 k-point): 16 s on 16 vCPUs (AMD EPYC).", "Our DFT code, r²SCAN single point with band energies, 2 runs (12 atoms, 128 k-points): 8 s (bands at 15 k-points) and 9 s (bands at 4 k-points) on 4 vCPUs.", "Our DFT code, r²SCAN DFPT Γ-point phonons, permittivity and Born charges with their ground state (12 atoms, 75 k-points, further k-points of its own for the field's response): 15 s on 16 vCPUs (AMD EPYC).", "pydefect, finite-size charge corrections, 21 runs: 2 to 4 s each on 4 vCPUs, summing to 52 s.", "Its runs, timed or not, include those on the perfect crystal, and any on an element, but not those behind its hull of competing phases."]}}